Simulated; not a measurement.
{"formula": "Nb6Zn7", "space_group": "R-3m", "property": "shifts of the vibrations at Γ with pressure", "method": {"name": "harmonic modes at Γ, from force constants by perturbation theory in r²SCAN, in cells with 2% less and more volume, with the shape and atoms relaxed", "program": "The DFT code, with our own scripts for the modes and their slopes", "known_error": "In our only test on a metal, Sb, the slope was nearly twice the measured one, while in 14 insulators without moments, half of 62 measured slopes, all under 10 cm⁻¹ per GPa, were met within 0.4."}, "notes": ["A Grüneisen parameter is −d ln ν/d ln V, and a slope is that times the frequency over the bulk modulus, both at zero pressure and 0 K.", "In our tests, two codes' Grüneisen parameters differed by up to 0.15 for lines above 170 cm⁻¹, and mostly by up to 0.4 for those from 90 to 150, and none under 90 was compared. For a line near 90 cm⁻¹ that pressure softens fast, they were −5.9 and −4.4.", "In our tests on 20 non-magnetic metals in r²SCAN, 1.5 times the k-points along each axis changed the highest line's Grüneisen parameter by 3% or less in 18, and by 10 and 14% in the other two.", "The k-points can move a metal's low modes far: in our tests a denser mesh raised one by half in one metal, and made a large imaginary one real in another."], "caution": "Some of these results are doubtful; see the notes after them.", "structure": {"cell": {"a": 5.049, "c": 27.27}, "sites": [["Nb", "6c", 0, 0, 0.1648], ["Nb", "6c", 0, 0, 0.3508], ["Nb", "6c", 0, 0, 0.4554], ["Zn", "3a", 0, 0, 0], ["Zn", "18h", 0.1641, 0.8359, 0.7419]], "relaxed_in": "r²SCAN", "starting_structure": "a calculated one from the Materials Project"}, "values": {"highest_mode_slope_cm-1_per_GPa": 3.2, "highest_mode_gruneisen_parameter": 1.74, "least_gruneisen_parameter_of_modes_from_50_cm-1": 1.4, "modes": [{"frequency_cm-1": 98, "symmetry": "Eg", "allowed_in": "Raman", "gruneisen_parameter": 1.5, "slope_cm-1_per_GPa": 0.9, "kinetic_energy_and_motion": "Zn 61%, Nb 39%"}, {"frequency_cm-1": 110, "symmetry": "Eu", "allowed_in": "infrared", "gruneisen_parameter": 1.5, "slope_cm-1_per_GPa": 1.0, "kinetic_energy_and_motion": "Zn 53%, Nb 47%"}, {"frequency_cm-1": 136, "symmetry": "A1u", "allowed_in": "neither Raman nor infrared", "gruneisen_parameter": 1.7, "slope_cm-1_per_GPa": 1.4, "kinetic_energy_and_motion": "Zn 100%"}, {"frequency_cm-1": 139, "symmetry": "A2g", "allowed_in": "neither Raman nor infrared", "gruneisen_parameter": 1.7, "slope_cm-1_per_GPa": 1.5, "kinetic_energy_and_motion": "Zn 100%"}, {"frequency_cm-1": 142, "symmetry": "Eu", "allowed_in": "infrared", "gruneisen_parameter": 1.6, "slope_cm-1_per_GPa": 1.4, "kinetic_energy_and_motion": "Zn 55%, Nb 45%"}, {"frequency_cm-1": 149, "symmetry": "A2u", "allowed_in": "infrared", "gruneisen_parameter": 1.4, "slope_cm-1_per_GPa": 1.3, "kinetic_energy_and_motion": "Nb 81%, Zn 19%"}, {"frequency_cm-1": 150, "symmetry": "Eg", "allowed_in": "Raman", "gruneisen_parameter": 1.7, "slope_cm-1_per_GPa": 1.6, "kinetic_energy_and_motion": "Zn 77%, Nb 23%"}, {"frequency_cm-1": 156, "symmetry": "Eu", "allowed_in": "infrared", "gruneisen_parameter": 1.8, "slope_cm-1_per_GPa": 1.8, "kinetic_energy_and_motion": "Nb 73%, Zn 27%"}, {"frequency_cm-1": 164, "symmetry": "A1g", "allowed_in": "Raman", "gruneisen_parameter": 1.7, "slope_cm-1_per_GPa": 1.7, "kinetic_energy_and_motion": "Zn 59%, Nb 41%"}, {"frequency_cm-1": 168, "symmetry": "Eu", "allowed_in": "infrared", "gruneisen_parameter": 1.7, "slope_cm-1_per_GPa": 1.8, "kinetic_energy_and_motion": "Zn 54%, Nb 46%"}, {"frequency_cm-1": 169, "symmetry": "Eg", "allowed_in": "Raman", "gruneisen_parameter": 1.7, "slope_cm-1_per_GPa": 1.8, "kinetic_energy_and_motion": "Zn 64%, Nb 36%"}, {"frequency_cm-1": 170, "symmetry": "A2u", "allowed_in": "infrared", "gruneisen_parameter": 2.21, "slope_cm-1_per_GPa": 2.3, "kinetic_energy_and_motion": "Nb 84%, Zn 16%"}, {"frequency_cm-1": 177, "symmetry": "A1g", "allowed_in": "Raman", "gruneisen_parameter": 1.53, "slope_cm-1_per_GPa": 1.7, "kinetic_energy_and_motion": "Nb 82%, Zn 18%"}, {"frequency_cm-1": 182, "symmetry": "Eg", "allowed_in": "Raman", "gruneisen_parameter": 2.07, "slope_cm-1_per_GPa": 2.3, "kinetic_energy_and_motion": "Nb 95%"}, {"frequency_cm-1": 182, "symmetry": "A2u", "allowed_in": "infrared", "gruneisen_parameter": 1.85, "slope_cm-1_per_GPa": 2.1, "kinetic_energy_and_motion": "Nb 65%, Zn 35%"}, {"frequency_cm-1": 196, "symmetry": "Eu", "allowed_in": "infrared", "gruneisen_parameter": 1.98, "slope_cm-1_per_GPa": 2.4, "kinetic_energy_and_motion": "Zn 82%, Nb 18%"}, {"frequency_cm-1": 203, "symmetry": "A1g", "allowed_in": "Raman", "gruneisen_parameter": 1.47, "slope_cm-1_per_GPa": 1.9, "kinetic_energy_and_motion": "Nb 75%, Zn 25%"}, {"frequency_cm-1": 205, "symmetry": "Eg", "allowed_in": "Raman", "gruneisen_parameter": 1.83, "slope_cm-1_per_GPa": 2.3, "kinetic_energy_and_motion": "Nb 89%"}, {"frequency_cm-1": 237, "symmetry": "Eu", "allowed_in": "infrared", "gruneisen_parameter": 1.89, "slope_cm-1_per_GPa": 2.8, "kinetic_energy_and_motion": "Zn 84%, Nb 16%"}, {"frequency_cm-1": 237, "symmetry": "Eg", "allowed_in": "Raman", "gruneisen_parameter": 1.83, "slope_cm-1_per_GPa": 2.7, "kinetic_energy_and_motion": "Zn 82%, Nb 18%"}, {"frequency_cm-1": 239, "symmetry": "A2u", "allowed_in": "infrared", "gruneisen_parameter": 1.88, "slope_cm-1_per_GPa": 2.8, "kinetic_energy_and_motion": "Zn 86%"}, {"frequency_cm-1": 266, "symmetry": "A1g", "allowed_in": "Raman", "gruneisen_parameter": 1.49, "slope_cm-1_per_GPa": 2.5, "kinetic_energy_and_motion": "Nb 99%"}, {"frequency_cm-1": 287, "symmetry": "A1g", "allowed_in": "Raman", "gruneisen_parameter": 1.76, "slope_cm-1_per_GPa": 3.1, "kinetic_energy_and_motion": "Zn 96%"}, {"frequency_cm-1": 298, "symmetry": "A2u", "allowed_in": "infrared", "gruneisen_parameter": 1.74, "slope_cm-1_per_GPa": 3.2, "kinetic_energy_and_motion": "Zn 100%"}], "bulk_modulus_GPa": 162, "percent_change_of_axes_for_1_percent_of_volume": {"a": 0.34, "c": 0.32}}, "ground_state": {"method": "r²SCAN", "program": "dft", "energy_above_hull_meV_per_atom": 0, "magnetic_order": "none"}, "notes_on_the_results": {"notes": ["If it's really a metal, free electrons largely hide the infrared lines.", "A separate calculation of its harmonic spectrum, by frozen waves, found no imaginary mode at its own wavevectors."]}, "run_times": {"this_property": ["r²SCAN relaxation in a fixed cell, 5 runs (13 atoms, 500 k-points): from 10 s (2 steps) to 16 s (4 steps) on 16 vCPUs (AMD EPYC), summing to 69 s.", "r²SCAN DFPT Γ-point phonons with their ground state, 3 runs (13 atoms, 500 k-points): 30 to 34 min each on 16 vCPUs (AMD EPYC), summing to 94 min.", "Together these used 25 vCPU-hours."]}}